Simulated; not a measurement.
{"formula": "KCuZrS3", "space_group": "Cmcm", "property": "electric field gradients and quadrupole couplings", "method": {"name": "r²SCAN", "program": "dft", "known_error": "In our tests on 74 crystals, 83 quadrupole couplings of various elements lay typically 10% from the measured ones, and within 25% four times in five, though small ones can be far off."}, "notes": ["The gradients are for atoms at rest. Vzz is the tensor's principal value of largest size. A coupling is the size of eQVzz/h, for the isotope's tabulated quadrupole moment Q (Stone, IAEA, INDC(NDS)-0833, 2021). A site's number counts its element's sites in the structure's order.", "The remaining notes are on the crystal's structure and ground state.", "r²SCAN puts Cu's and Ag's filled d levels too high, so such a compound's gap is typically 0.6 to 1.1 eV too narrow, and can close."], "caution": "Some of these results are doubtful; see the notes after them.", "structure": {"cell": {"a": 3.753, "b": 14.108, "c": 9.807}, "sites": [["K", "4c", 0, 0.2557, 0.25], ["Cu", "4c", 0, 0.5342, 0.25], ["Zr", "4a", 0, 0, 0], ["S", "4c", 0, 0.9368, 0.25], ["S", "8f", 0, 0.379, 0.5544]], "relaxed_in": "r²SCAN", "starting_structure": "a calculated one from the Materials Project"}, "values": {"sites": {"K": {"Vzz_1e21_V_per_m2": -0.96, "asymmetry": 0.98, "isotope": "39K", "quadrupole_coupling_size_MHz": 1.4, "highest_NQR_line_MHz": 0.805}, "Cu": {"Vzz_1e21_V_per_m2": 0.7, "asymmetry": 0.2, "Vzz_axis": "along c", "isotope": "63Cu", "quadrupole_coupling_size_MHz": 3.75, "highest_NQR_line_MHz": 1.89}, "Zr": {"Vzz_1e21_V_per_m2": 2.64, "asymmetry": 0.11, "isotope": "91Zr", "quadrupole_coupling_size_MHz": 11.3, "highest_NQR_line_MHz": 3.37}, "S1": {"Vzz_1e21_V_per_m2": 1.94, "asymmetry": 0.2, "isotope": "33S", "quadrupole_coupling_size_MHz": 3.26, "highest_NQR_line_MHz": 1.64}, "S2": {"Vzz_1e21_V_per_m2": 3.3, "asymmetry": 0.32, "isotope": "33S", "quadrupole_coupling_size_MHz": 5.55, "highest_NQR_line_MHz": 2.82}}}, "ground_state": {"method": "r²SCAN", "program": "dft", "energy_above_hull_meV_per_atom": 0, "magnetic_order": "none"}, "notes_on_the_results": {"notes": ["By Löwdin's projections, Cu's d orbitals hold 9.72 electrons, and dxy + dx²−y² − (dxz + dyz)/2 − dz² is +0.05, with z along the axis of Vzz. These counts move charge from anions to cations, so they compare only between sites with like neighbours, and to about 0.03 electron. A positive imbalance makes Vzz more positive, but uneven p orbitals, which aren't counted, often outweigh it.", "Where the asymmetry is near 1, Vzz's sign and axis say little."]}, "run_times": {"this_property": ["r²SCAN single point with electric field gradients (12 atoms, 144 k-points): 16 s on 4 vCPUs (AMD EPYC).", "r²SCAN single point (12 atoms, 144 k-points): 22 s on 4 vCPUs (AMD EPYC).", "Together these used 2.5 vCPU-minutes."]}}